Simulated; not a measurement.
{"formula": "YbU(BO3)2", "space_group": "R-3", "property": "orbital make-up of the electronic states", "method": {"name": "r²SCAN+U (U = 1 eV on uranium), with Löwdin's projections of the states", "program": "dft", "known_error": "We haven't tested it with a U on an f shell, and without a U another choice of orbitals often changes a share by 10 to 60% of itself, and typically moves a centre by 0.1 eV, or by 0.3 for an early metal's d and 0.7 for a metal's p."}, "notes": ["The DFT code projects the states on free atoms' orbitals, made orthogonal by Löwdin's method, and our own script averages over energy, so counts and shares are approximate.", "A shell's centre is the mean energy of the middle 80% of its filled states, over all its element's atoms, and its marks are the means around their 10% and 90% points. Its count includes its share of the bonds, so a formally empty shell has one too.", "What a shell has below the lowest energy that is counted, as in the 2s bands of N, O and F, is left out, so its count can be short.", "Energies are from the Fermi level, and states are counted down to −12 eV. A shell may have gaps between its marks, so its centre is a mean and needn't be a level. Weight in a distant band can pull a mark far out, and the centre too.", "The U lowers the filled states of the shell that it acts on and raises the empty ones, so these figures depend on its size.", "In reality the 5f states of U are much changed by spin–orbit coupling and by correlation, which are left out, so their figures are only a rough guide.", "Densities of states are of both spins, and are converged to about 5%, except beside narrow peaks and in dips. Those at the Fermi level are averaged over about 0.1 eV, so beside a steep edge they take in its tail.", "Most metals' empty p shells aren't projected on, so their neighbours' counts and shares take in part of that weight.", "The d shells of Yb and U are wide enough to take in part of the neighbours' states, so their weight in the filled states and at the Fermi level can be too high.", "These states are calculated without spin–orbit coupling, which would split Yb 4f.", "The remaining notes are on the crystal's structure and ground state.", "r²SCAN binds trivalent Yb too weakly, by about 0.6 eV for each Yb atom beyond its usual error, and divalent YbCl₂ by 0.4, in our tests against measurement. It also puts Yb's filled 4f levels too high, which narrows the gap of a compound of divalent Yb or closes it.", "The ground state's moments on uranium are the spins alone, without the orbital moments that spin–orbit coupling brings. The real moments on uranium, and their order, may be quite different, or they may vanish.", "r²SCAN+U can choose the wrong magnetic order, or give one to a crystal that really has none."], "caution": "The crystal's structure or ground state is in some doubt; see the notes after the results.", "structure": {"cell": {"a": 5.042, "c": 17.065}, "sites": [["Yb", "3a", 0, 0, 0], ["U", "3b", 0, 0, 0.5], ["B", "6c", 0, 0, 0.2513], ["O", "18f", -0.0077, 0.2694, 0.2505]], "relaxed_in": "r²SCAN+U (U = 1 eV on uranium)", "starting_structure": "a calculated one from the Alexandria database"}, "values": {"filled_shells": {"Yb 5d": {"electrons_per_atom": 0.9, "centre_eV": -6.29, "lower_mark_eV": -8.6, "upper_mark_eV": -4.4}, "Yb 4f": {"electrons_per_atom": 13.5, "centre_eV": -1.1, "lower_mark_eV": -1.5, "upper_mark_eV": -0.6}, "U 6d": {"electrons_per_atom": 1.2, "centre_eV": -6.58, "lower_mark_eV": -8.9, "upper_mark_eV": -4.5}, "U 5f": {"electrons_per_atom": 3.0, "centre_eV": -1.13, "lower_mark_eV": -5.0, "upper_mark_eV": 0.0}, "B 2p": {"electrons_per_atom": 1.0, "centre_eV": -7.55, "lower_mark_eV": -8.2, "upper_mark_eV": -6.4}, "O 2p": {"electrons_per_atom": 4.8, "centre_eV": -5.89, "lower_mark_eV": -8.6, "upper_mark_eV": -3.9}}, "states_at_the_fermi_level_per_eV_per_atom": 0.92, "mean_states_per_eV_per_atom_in_ranges_from_the_fermi_level": {"−1.5 to 0 eV": 1.0, "−0.3 to 0 eV": 0.36, "0 to 0.3 eV": 0.31, "0 to 1.5 eV": 0.062}, "shares_at_the_fermi_level_percent": {"Yb 4f": 49, "U 5f": 48, "O 2p": 2}, "states_at_the_fermi_level_per_eV_per_atom_of_its_element": {"Yb 5d": 0.015, "Yb 4f": 4.53, "U 6d": 0.013, "U 5f": 4.4, "B 2p": 0.011, "O 2p": 0.036}}, "ground_state": {"method": "r²SCAN+U", "program": "dft", "energy_above_hull_meV_per_atom": 2, "magnetic_order": "ferrimagnetic", "kind_of_order_is_decided_in_this_method": false}, "notes_on_the_results": {"notes": ["Within 1.5 eV of the Fermi level the density of states, per eV and atom and averaged over about 0.1 eV, is highest (3.26) at −1.20 eV. It stays above half of that from −1.33 to −1.07 eV. Unaveraged, it is under 0.002, as in a gap or a very light band, from about +0.17 to +1.52 eV.", "The remaining notes are on the crystal's structure and ground state.", "The magnetic order is undecided, since the lowest states are too close to rank with confidence.", "A distortion to a lower symmetry strains the crystal by up to 0.3% and shifts atoms by up to 0.02 Å, which is averaged out in the structure that is given.", "The electrons with a U may settle in several states, and this is the lowest that a search found in this cell.", "The crystal comes out as a metal with its U, which suits insulators: a U favours moments, and an order of charges or orbitals that would open a gap can be missed.", "A further run with spin–orbit coupling ended with markedly other moments than the ground state's, which may or may not be the coupling's doing."]}, "run_times": {"this_property": ["r²SCAN+U single point with density of states (10 atoms, 486 k-points, 3,072-point k-mesh for the density of states, spin-polarised): 4.3 min on 16 vCPUs (Intel Xeon)."]}}